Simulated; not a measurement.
{"material": "amorphous W₆₄Ta₂₄Cu₁₂", "nominal_atomic_percent": {"Cu": 12.0, "Ta": 24.0, "W": 64.0}, "how_its_cells_were_made": "The learned potential PET-MAD-S 1.6 cooled 6 melts of about 100 atoms (starting temperature 3000 to 3400 K) at 24 to 210 K/ps, with its pressure corrected to DFT's, to 45% of their starting temperature, and then to 300 K in a few ps. VASP, in r²SCAN at one k-point, without spin, then relaxed each glass's atoms and volume at 0 K. So fast a quench leaves more disorder than a real glass has, and the composition may really crystallise or unmix.", "cell": "Number 3 of 5. One cell's values scatter about the glass's.", "atoms_in_the_cell": {"Cu": 12, "Ta": 24, "W": 64}, "structure": {"method": "A learned potential's quench, relaxed in r²SCAN by VASP.", "cubic_cell_side_angstrom": 11.794, "positions_angstrom": {"Cu": [[6.99, 3.79, 11.25], [4.7, 4.84, 1.59], [0.41, 1.52, 6.2], [11.13, 8.78, 8.04], [3.5, 4.57, 6.12], [8.51, 7.16, 3.34], [9.65, 8.22, 5.57], [2.22, 3.0, 10.27], [11.47, 2.66, 11.32], [3.8, 7.09, 0.86], [4.58, 3.51, 11.4], [4.57, 9.41, 7.43]], "Ta": [[1.26, 7.95, 2.95], [6.23, 5.17, 4.03], [7.81, 9.01, 1.8], [3.03, 11.04, 8.76], [2.21, 3.04, 1.11], [11.11, 6.24, 4.13], [10.76, 11.73, 4.76], [7.54, 0.46, 5.98], [11.29, 3.8, 2.0], [9.44, 4.73, 11.75], [6.61, 1.3, 11.12], [9.23, 2.47, 9.95], [7.25, 2.67, 8.12], [3.58, 8.24, 9.88], [3.55, 6.34, 3.57], [0.46, 4.02, 6.4], [2.01, 8.87, 7.34], [6.33, 7.81, 8.64], [5.26, 10.89, 1.05], [6.51, 5.29, 7.02], [10.5, 11.77, 10.71], [2.63, 1.96, 7.63], [1.32, 0.61, 10.65], [4.67, 3.65, 8.85]], "W": [[4.68, 7.25, 5.86], [2.66, 0.33, 1.34], [3.76, 0.12, 3.67], [10.61, 3.12, 4.6], [0.2, 9.1, 5.42], [9.87, 11.18, 1.85], [7.01, 3.22, 2.02], [5.22, 2.66, 6.27], [8.98, 1.55, 3.44], [3.22, 9.17, 4.8], [5.66, 7.73, 2.88], [9.81, 1.44, 7.16], [1.24, 7.79, 0.02], [7.19, 0.21, 2.22], [1.89, 4.63, 8.43], [3.36, 9.35, 2.18], [2.02, 11.43, 5.84], [9.71, 10.56, 7.04], [10.55, 8.99, 3.16], [8.86, 9.44, 9.34], [3.92, 6.28, 8.23], [8.93, 4.64, 2.94], [10.28, 9.13, 0.12], [0.01, 1.12, 1.63], [3.95, 1.0, 10.71], [4.82, 1.87, 1.47], [9.44, 4.05, 7.24], [1.39, 1.76, 3.84], [11.37, 6.57, 6.96], [8.5, 10.25, 4.27], [5.4, 0.71, 8.38], [1.2, 10.77, 3.42], [0.63, 10.35, 0.93], [5.88, 10.04, 4.24], [1.72, 5.61, 1.66], [0.35, 11.33, 7.96], [10.92, 4.77, 9.18], [10.54, 7.15, 10.17], [1.16, 6.98, 9.14], [7.97, 5.24, 9.44], [8.12, 7.59, 11.05], [10.42, 6.79, 1.39], [1.89, 6.64, 5.87], [8.02, 0.12, 8.89], [3.12, 10.16, 11.41], [7.1, 7.86, 5.46], [0.73, 9.6, 10.0], [5.94, 1.6, 4.07], [3.79, 3.19, 3.69], [0.46, 5.11, 11.3], [7.07, 9.92, 7.14], [2.99, 5.5, 10.78], [8.85, 7.15, 7.81], [5.76, 8.45, 11.75], [5.72, 10.38, 9.92], [7.22, 6.04, 1.23], [5.57, 5.95, 10.58], [11.79, 2.27, 8.69], [9.08, 1.96, 0.8], [8.82, 5.75, 5.48], [4.68, 11.74, 6.06], [7.93, 10.78, 11.57], [1.57, 4.51, 3.97], [7.8, 3.14, 5.32]]}}, "density": {"method": "The volume that VASP's r²SCAN gave after the learned potential's quench.", "known_error": "Against 31 measured amorphous metals it was 3% high on average, and its root-mean-square error in a change was 9%.", "g_per_cm3": 17.1}, "resistivity": {"method": "Calculated by the Kubo–Greenwood formula, in r²SCAN without spin, by our plane-wave PAW DFT code, at 500 eV on a shifted 3×3×3 mesh. The formula's delta function is broadened to a half-width of 0.1 eV at 1/e of its height. The conductivity is averaged over the axes. The structure is VASP's relaxed one, with no thermal motion, so the temperature enters only by the Fermi function. Spin–orbit coupling, localisation beyond the cell, and a real sample's impurities, voids and surfaces are left out.", "known_error": "It narrowly missed our bar on 93 measured amorphous metals with under 40% of Mn, Fe and Co. It was about 10% low on average, and the root-mean-square error of the logarithm was 26% (32% among films), against 53% for one constant. By a split made afterwards, the 71 that are based on transition metals give 21% against 28%, with 83% of clearly different pairs in the right order, where our bar is 85%. All ten that measure over 300 µΩ cm came out at 0.4 to 0.7 of that. Only one of the 93 held nitrogen, and none was a boride or phosphide of an early transition metal.", "cautions": ["Some of these results are doubtful; see the notes after them."], "at_300_k_microohm_cm": 148.0, "at_other_broadenings_microohm_cm": {"0.05 eV": 160.0, "0.2 eV": 143.0, "0.4 eV": 136.0}, "notes_on_the_results": {"cautions": ["In this cell, the program found no broadening at which the conductivity is level at 300 K.", "Among the checked alloys that were calculated at 100 to 200 µΩ cm, one constant did as well as this method (22%), so a small difference from another such alloy may not be real."]}}, "density_of_states": {"method": "Our sums over the same levels, in r²SCAN without spin, by our plane-wave PAW DFT code, each broadened by exp(−x²/s²) with s = 0.15 eV, and counting both spins.", "known_error": "It wasn't checked against measurements. A measured Sommerfeld coefficient is larger than the bare one, by the electrons' coupling to vibrations and spins.", "at_the_fermi_level_per_ev_and_atom": 0.67}, "run_times": ["r²SCAN ground state and Kubo–Greenwood sums in our DFT code (100 atoms): 389 s on 16 vCPUs (AMD EPYC)."]}